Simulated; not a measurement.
{"formula": "RbAgSe4", "space_group": "P2_12_12_1", "property": "point defect", "of": {"defect": "P on Se's site", "site": ["Se", "4a", 0.135, 0.3626, 0.8168]}, "method": {"name": "HSE06 supercell at one k-point, with the atoms held where r²SCAN+rVV10 left them after a search in PBEsol, and corrected for its size", "program": "VASP 6.6.1, with our DFT code for the band gap and the permittivities, and pydefect 0.10.1 for the correction"}, "notes": ["Charges from +1 to −1 were calculated, in a supercell of 48 atoms whose images lie 10.6 Å apart. There, at one mean-value k-point, away from Γ, VASP relaxed twelve defect structures with PBEsol, and then, with r²SCAN+rVV10, the best at each charge that the defect held. A relaxation stops, often at its first step in the second functional, once it is predicted to gain under 4 meV more in the first or 8 meV in the second, and that gain is counted. One that runs out of steps may have up to 50 meV left. The size correction (after Kumagai and Oba) uses a static permittivity of 8.6 to 9.8 by axis. Of three sites it is on the one that is lowest at a charge of −1, by 0.70 and 0.73 eV in PBEsol. Its other charges were started only there, and on another site its levels may differ. Of the four sites that Se has, only three were calculated.", "Only the nearest neighbours are listed, so longer bonds may be left out.", "The remaining notes are on the crystal's structure and ground state.", "r²SCAN+rVV10 puts Cu's and Ag's filled d levels too high, so such a compound's gap is typically 0.6 to 1.1 eV too narrow, and can close."], "structure": {"cell": {"a": 5.765, "b": 8.852, "c": 13.274}, "sites": [["Rb", "4a", 0.1654, 0.055, 0.3388], ["Ag", "4a", 0.0353, 0.1349, 0.0661], ["Se", "4a", 0.0873, 0.5799, 0.9227], ["Se", "4a", 0.1301, 0.6825, 0.6153], ["Se", "4a", 0.135, 0.3626, 0.8168], ["Se", "4a", 0.1917, 0.8617, 0.1034]], "relaxed_in": "r²SCAN+rVV10", "starting_structure": "a measured one from the Crystallography Open Database"}, "values": {"host_band_gap_eV": 1.95, "stable_charges": [1, 0, -1], "transition_levels": [{"charges": "+1/0", "above_valence_band_eV": 0.62, "below_conduction_band_eV": 1.32}, {"charges": "0/-1", "above_valence_band_eV": 1.11, "below_conduction_band_eV": 0.84}]}, "ground_state": {"method": "r²SCAN+rVV10", "program": "our DFT code", "energy_above_hull_meV_per_atom": 0, "magnetic_order": "none"}, "notes_on_the_results": {"notes": ["VASP then ran HSE06 on three of the defect's structures and on the perfect cell, with the atoms held. Those are the states that were stable in r²SCAN or might become so, and the hybrid hasn't tested any other charge. The valence-band top is the perfect cell's highest level, moved by r²SCAN's step from its k-point to the true top, and the gap of 1.9 eV is HSE06's by our DFT code.", "As the Fermi level rises through the gap, the defect's charge goes from +1 to 0, then −1. (+1/0) lies 0.62 eV above the valence-band top and 1.32 eV below the conduction-band bottom. (0/−1) lies 1.11 eV above the valence-band top and 0.84 eV below the conduction-band bottom.", "Counting from the valence-band top, the study from r²SCAN+rVV10's energies, in the same gap, has (+1/0) at 0.48 eV; (0/−1) at 1.04 eV.", "At a charge of −1, it has 2 Se at 2.25 to 2.31 Å and 1 Ag at 2.52 Å, where Se had 2 Se at 2.39 Å and 1 Ag at 2.78 Å. At a charge of 0, with one unpaired electron and 42% of the atoms' spin on one P, it has 2 Se at 2.23 to 2.27 Å and 1 Ag at 2.51 Å, where Se had 2 Se at 2.39 Å and 1 Ag at 2.78 Å, and lies 0.3 Å off the site. At a charge of +1, it has 3 Se at 2.22 to 2.37 Å and 1 Ag at 2.50 Å, where Se had 2 Se at 2.39 Å and 1 Ag at 2.78 Å, and lies 0.5 Å off the site, and one Se atom has moved 1.4 Å towards the defect's site."], "on_the_method": {"known_error": "Only two deep acceptors' levels were checked, which were 0.06 and 0.13 eV deeper than measured."}}, "run_times": {"this_property": ["Our DFT code, r²SCAN single point (24 atoms, 16 k-points): 30 s on 4 vCPUs (AMD EPYC).", "Our DFT code, r²SCAN single point (24 atoms, 60 k-points): 22 s on 16 vCPUs (AMD EPYC).", "Our DFT code, r²SCAN single point with band energies, 2 runs (24 atoms, 16 k-points): 21 s (bands at 21 k-points) and 38 s (bands at 43 k-points) on 16 vCPUs (AMD EPYC).", "Our DFT code, r²SCAN single point with band energies, 2 runs (24 atoms): 36 s (16 k-points, bands at 6 k-points) and 49 s (32 k-points, bands at 4 k-points) on 4 vCPUs (AMD EPYC).", "Our DFT code, HSE06 single point with band energies (24 atoms, 16 k-points, bands at 3 k-points): 4.8 min on 32 vCPUs (AMD EPYC).", "Our DFT code, r²SCAN DFPT Γ-point phonons, permittivity and Born charges with their ground state (24 atoms, 36 k-points, further k-points of its own for the field's response): 6.9 min on 16 vCPUs (AMD EPYC).", "pydefect, finite-size charge corrections, 13 runs: 2 to 3 s each on 4 vCPUs, summing to 27 s.", "Its runs, timed or not, include those on the perfect crystal, and the semilocal search for the defect's structures."]}}